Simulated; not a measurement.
{"title": "Cl₂ breaking the Si–O back bond of (*O)₂SiF₂, on amorphous SiO₂ with 4.1 F per nm², at site 2", "sort": "cleavage of a back bond", "process": "chemical etching, by neutral molecules or atoms in a vacuum, with no ions, light or solvent", "equation": "(*O)₂SiF₂ + Cl₂(g) → (*O)SiClF₂ + *OCl", "notation": "A star marks an atom that is bound to the rest of the solid, a dot a dangling bond, and (g) one molecule or atom in the gas.", "surface": "amorphous SiO₂ with 4.1 F per nm². The values are those of this slab's site 2 alone, and a glass's other sites can differ widely, even with the same formula.", "molecules": ["Cl₂, chlorine"], "series": [{"series": "A molecule breaks one of a surface atom's bonds (the proton's relay: none; the surface: amorphous SiO₂ with 4.1 F per nm²; the site: 2; the bond: to *O (a back bond); the atom's end groups: F₂; the atom's bonds to the solid: 2)", "what_changes": "the etchant", "here": "Cl₂"}, {"series": "A molecule breaks one of a surface atom's bonds (the etchant: Cl₂; the proton's relay: none; the atom's end groups: F₂; the atom's bonds to the solid: 2; the kind of bond: one to the solid)", "what_changes": "the surface and its site", "here": "amorphous SiO₂ with 4.1 F per nm²; site 2; (*O)₂SiF₂; bond to *O (a back bond)"}, {"series": "A molecule breaks one of a surface atom's bonds (the etchant: Cl₂; the proton's relay: none; the surface: amorphous SiO₂ with 4.1 F per nm²; the site: 2; the atom's end groups at first: F₂; the kind of bond: one to the solid; the earlier steps' gas: HF)", "what_changes": "the number of earlier steps on that atom", "here": "0, (*O)₂SiF₂, bond to *O (a back bond)"}], "method": {"slab": "The slab was cut from a glass that the learned potential PET-MAD-S 1.6 quenched from the melt, and that r²SCAN+rVV10 relaxed to zero stress. Its lower part is held, and the cut bonds there are capped with H or OH. That potential chose which silanols to condense, and annealed the top, and r²SCAN+rVV10 then chose among several forms. F took the place of every silanol's OH, and one Si bears two. For this record DFT relaxed all but the 34 held atoms of the slab's 95 (Si₂₉H₆O₅₄F₆), in a periodic cell of 12.05 by 12.04 Å at 91° (1.45 nm²) that is 25 Å high.", "dft": "Plane-wave PAW DFT, with a cutoff of 570 eV (around which the plane waves fade out), the Γ point alone, Gaussian smearing of 0.01 eV and a dipole correction. Each gas is one molecule in a box, at the same cutoff. Structures were converged on r²SCAN+rVV10's own forces, to 0.03 eV/Å unless a doubt says otherwise, by our optimiser, in which a learned potential only chooses the next point. Each energy is then a single point with a search for lower electronic states, magnetic ones included. The values in HSE06-D3(BJ), rev-vdW-DF2, RPBE and ωB97M-V are such single points on r²SCAN+rVV10's structures, and not those methods' own minima or saddles. RPBE has no dispersion term, so can put a state that dispersion binds, as it does a large adsorbed molecule, far too high.", "search": "Paths were searched with the potential PET-MAD (PET-MAD-S 1.6, learned from r²SCAN without spin), with D3(BJ) added. From 2 choices of reacting atoms it relaxed 124 poses with the bonds half made, tried to climb from 18 of them to saddles, and drove the bonds from 10 other starts, and found 13 paths, repeats included. 5 of the lowest paths were then tried in DFT. The record gives one that runs downhill from the gas if there is one, and otherwise the lowest, preferring those without side reactions. Each saddle has a negative curvature in DFT, and was followed down on both sides. A lower path, or another reaction altogether, may exist. Any barrier between the gas and the path's start wasn't searched for in DFT. Beside those counts, a second search from 30 new starts, with another learned potential, offered DFT two further paths. Paths that begin after some other reaction were refused. The lowest product was also sought by a second search, from new starts.", "clusters": "A value “on a cluster” is the slab's in ωB97M-V, plus the named method's less ωB97M-V's on H4Cl2F2O2Si2, which is cut from each structure around the reacting atoms, with H on its 4 cut bonds. A gas is its own cluster. Those runs are the DFT code's, all-electron and scalar-relativistic, with the functionals in x2c-TZVPPall with added diffuse functions, and with no counterpoise correction. CCSD(T) is on restricted Hartree–Fock orbitals, with a frozen core and frozen natural orbitals, in x2c-TZVPPall, and MP2 adds the step to x2c-QZVPPall with diffuse functions, without extrapolating. Whatever the cluster leaves out, such as most of a molecule's binding by dispersion, stays the hybrid's. As a test of the cut, the change from r²SCAN+rVV10 to ωB97M-V in the barrier differs by 0.08 eV between cluster and slab, or 3% of that value. The lowest product has a cluster of its own, around its reacting atoms and any other changed bonds, which is cut from the surface before the step too. No test of that cut is given.", "zero_point_terms": "They are harmonic, from the vibrations of 8 atoms at and around the reacting bonds, with all the others held.", "warnings": "The optimiser's points go through the program's interface for dynamics, which can warn of a trajectory's energy whenever the search jumps to an unrelated structure. A real change of electronic state at a given structure shows against its single point, and is then listed as a doubt."}, "known_errors": ["Where 17 saddles from the same search were set against experiments, mostly for small molecules on silicon and metals, r²SCAN+rVV10's energy from the gas was off by 0.38 eV on average (70% of their mean size), and too low in 16. Against seven measured activation energies of eliminations from silanes, halodisilanes and germanes in the gas, r²SCAN+rVV10 with zero-point terms was off by 0.18 eV on average (8%), and missed our mark on the changes between like reactions (0.28 eV off, or about 100% of their mean size). On those molecules ωB97M-V (7%) and CCSD(T) (5%) met our marks. The highest step of one atom's removal didn't predict the measured activation energies of eight whole etches of Si and SiO₂, and missed our mark. Three of those, all by halogens or their atoms, had a stage for which no path to a stable product was found, and the other five were off by 0.8 eV on average (about 80%).", "In a random 44 steps with a whole barrier, a harder search from another seed moved that by a mean 0.04 eV (3%), and lowered no highest saddle by over 0.05 eV, but in two it found only a barrier 0.3 or 0.5 eV (5 or 48%) higher. Of eight with a partial or stray path, it lowered one by 1.05 eV (75% of those barriers' mean). Of 11 with no barrier, it gave a saddle in one. ", "Energies are electronic ones, extrapolated to no smearing, with no zero-point, thermal or entropy terms and no spin–orbit coupling. They hold for this slab and coverage, and the slab's size wasn't varied for this case."], "doubts": ["In this step both of the molecule's halves form new bonds. A step in which one atom is taken and the rest escapes as a radical wasn't searched, and may be easier."], "reacting_bonds": {"mechanism_searched": "The reacting Si atom gains Cl, and the O atom from which it parts gains Cl.", "site_and_mechanism": "directly", "bonds_to_form": ["Si72–Cl96", "O60–Cl97"], "bonds_to_break": ["Cl96–Cl97", "Si72–O60"]}, "outcome": "One saddle was found on the path.", "values": [{"quantity": "barrier", "definition": "The energy of the saddle less that of the adsorbed complex. The path itself starts 0.04 eV above the latter, and no barrier between those two was calculated.", "eV": {"r²SCAN+rVV10": 2.96, "CCSD(T) on a cluster": 3.52, "HSE06-D3(BJ)": 3.17, "rev-vdW-DF2": 2.66, "RPBE": 2.28, "ωB97M-V": 3.55}, "agreement": "The slab's 4 methods with dispersion span 0.89 eV, or 30% of r²SCAN+rVV10's value.", "zero_point_term_to_add_eV": {"r²SCAN+rVV10": -0.03}}, {"quantity": "saddle's energy from the gas", "definition": "The energy of the saddle less that of the reactants apart. It's negative where the saddle lies below the gas's level.", "eV": {"r²SCAN+rVV10": 2.59, "CCSD(T) on a cluster": 3.15, "HSE06-D3(BJ)": 2.78, "rev-vdW-DF2": 2.36, "RPBE": 2.66, "ωB97M-V": 3.17}, "agreement": "The slab's 4 methods with dispersion agree on the sign, and span 0.81 eV, or 31% of r²SCAN+rVV10's value. RPBE, without dispersion, has the same sign as r²SCAN+rVV10.", "zero_point_term_to_add_eV": {"r²SCAN+rVV10": -0.01}}, {"quantity": "reverse barrier", "definition": "The energy of the saddle less that of the path's end.", "eV": {"r²SCAN+rVV10": 1.21, "CCSD(T) on a cluster": 1.68, "HSE06-D3(BJ)": 1.45, "rev-vdW-DF2": 1.06, "RPBE": 1.32, "ωB97M-V": 1.79}, "agreement": "The slab's 4 methods with dispersion span 0.73 eV, or 60% of r²SCAN+rVV10's value.", "zero_point_term_to_add_eV": {"r²SCAN+rVV10": 0.0}}, {"quantity": "largest rise", "definition": "Each method's own largest rise from one state to a later one, between the reactants and the products, among the states that it calculated. In r²SCAN+rVV10 it's from the adsorbed complex to the saddle.", "eV": {"r²SCAN+rVV10": 2.96, "CCSD(T) on a cluster": 3.52, "HSE06-D3(BJ)": 3.17, "rev-vdW-DF2": 2.66, "RPBE": 2.66, "ωB97M-V": 3.55}, "agreement": "The slab's 4 methods with dispersion span 0.89 eV, or 30% of r²SCAN+rVV10's value.", "zero_point_term_to_add_eV": {"r²SCAN+rVV10": -0.03}}, {"quantity": "adsorption energy", "definition": "The energy of the adsorbed complex less that of the reactants apart. It's negative where the gas binds, before it reacts. Only places near the reacting sites were searched.", "eV": {"r²SCAN+rVV10": -0.37, "CCSD(T) on a cluster": -0.37, "HSE06-D3(BJ)": -0.39, "rev-vdW-DF2": -0.3, "RPBE": 0.38, "ωB97M-V": -0.38}, "agreement": "The slab's 4 methods with dispersion agree on the sign, and span 0.09 eV, or 24% of r²SCAN+rVV10's value. RPBE, without dispersion, has the opposite sign to r²SCAN+rVV10.", "zero_point_term_to_add_eV": {"r²SCAN+rVV10": 0.02}}, {"quantity": "reaction energy", "definition": "The energy of the path's end less that of the reactants apart. It's negative where the step releases energy. The product is the minimum in which this path ends, and may not be the lowest.", "eV": {"r²SCAN+rVV10": 1.38, "CCSD(T) on a cluster": 1.47, "HSE06-D3(BJ)": 1.33, "rev-vdW-DF2": 1.29, "RPBE": 1.34, "ωB97M-V": 1.38}, "agreement": "The slab's 4 methods with dispersion agree on the sign, and span 0.09 eV, or 7% of r²SCAN+rVV10's value. RPBE, without dispersion, has the same sign as r²SCAN+rVV10.", "zero_point_term_to_add_eV": {"r²SCAN+rVV10": 0.0}}, {"quantity": "reaction energy to the lowest product found", "definition": "The same equation's energy, to the lowest product of a separate search over sites and conformers, which a learned potential proposed and DFT relaxed. No path to that product was calculated. This case's series take this value. Its route or site: directly. In it O70 is bonded to Si79 and Cl97; Si72 is bonded to F92, F93, O60 and Cl96; Cl96 is bonded to Si72; Cl97 is bonded to O70. r²SCAN+rVV10 chose that product, and in RPBE the record's other one is lower.", "eV": {"r²SCAN+rVV10": 1.21, "CCSD(T) on a cluster": 1.27, "HSE06-D3(BJ)": 1.25, "rev-vdW-DF2": 1.25, "RPBE": 1.96, "ωB97M-V": 1.21}, "agreement": "The slab's 4 methods with dispersion agree on the sign, and span 0.04 eV, or 3% of r²SCAN+rVV10's value. RPBE, without dispersion, has the same sign as r²SCAN+rVV10."}], "rate_constants": {"about": "log₁₀ of rates in s⁻¹ over one saddle at one site, by harmonic transition-state theory. Each takes its method's energies, and r²SCAN+rVV10's quantum vibrations of the atoms that the zero-point terms cover, with those under 50 cm⁻¹ raised to that. The spread is that of the methods with dispersion. It isn't the whole error, since tunnelling, other paths, anharmonic motion and the other atoms' entropy are left out. None is given where a barrier is too low for the theory, or from a molecule that the method binds by under 3kT. They haven't been checked against measurements, and aren't rates of growth or etching.", "tables": [{"of": "From the gas over the saddle. It's for a free site and an ideal gas at 1 Torr, and holds while adsorbed molecules mostly desorb again. None is given where they would mostly fill the site.", "rates": [{"celsius": 25, "log10_per_second": {"r²SCAN+rVV10": -41.9, "CCSD(T) on a cluster": -51.4, "HSE06-D3(BJ)": -45.2, "rev-vdW-DF2": -38.0, "RPBE": -43.1, "ωB97M-V": -51.7}, "spread_in_decades": 13.7}, {"celsius": 250, "log10_per_second": {"r²SCAN+rVV10": -22.9, "CCSD(T) on a cluster": -28.3, "HSE06-D3(BJ)": -24.7, "rev-vdW-DF2": -20.6, "RPBE": -23.5, "ωB97M-V": -28.4}, "spread_in_decades": 7.8}, {"celsius": 600, "log10_per_second": {"r²SCAN+rVV10": -12.6, "CCSD(T) on a cluster": -15.8, "HSE06-D3(BJ)": -13.7, "rev-vdW-DF2": -11.2, "RPBE": -13.0, "ωB97M-V": -15.9}, "spread_in_decades": 4.7}]}, {"of": "From the adsorbed complex over the saddle. The molecule can desorb instead, so this doesn't rank gases by how readily they react.", "rates": [{"celsius": 25, "log10_per_second": {"r²SCAN+rVV10": -37.6, "CCSD(T) on a cluster": -47.2, "HSE06-D3(BJ)": -41.3, "rev-vdW-DF2": -32.6, "RPBE": null, "ωB97M-V": -47.6}, "spread_in_decades": 15.0}, {"celsius": 250, "log10_per_second": {"r²SCAN+rVV10": -16.3, "CCSD(T) on a cluster": -21.7, "HSE06-D3(BJ)": -18.4, "rev-vdW-DF2": -13.4, "RPBE": null, "ωB97M-V": -21.9}, "spread_in_decades": 8.5}, {"celsius": 600, "log10_per_second": {"r²SCAN+rVV10": -4.9, "CCSD(T) on a cluster": -8.2, "HSE06-D3(BJ)": -6.2, "rev-vdW-DF2": -3.2, "RPBE": null, "ωB97M-V": -8.3}, "spread_in_decades": 5.1}]}, {"of": "Backwards from the path's end over the saddle.", "rates": [{"celsius": 25, "log10_per_second": {"r²SCAN+rVV10": -8.6, "CCSD(T) on a cluster": -16.5, "HSE06-D3(BJ)": -12.6, "rev-vdW-DF2": -6.0, "RPBE": -10.3, "ωB97M-V": -18.4}, "spread_in_decades": 12.4}, {"celsius": 250, "log10_per_second": {"r²SCAN+rVV10": 0.2, "CCSD(T) on a cluster": -4.3, "HSE06-D3(BJ)": -2.1, "rev-vdW-DF2": 1.7, "RPBE": -0.8, "ωB97M-V": -5.4}, "spread_in_decades": 7.1}, {"celsius": 600, "log10_per_second": {"r²SCAN+rVV10": 4.9, "CCSD(T) on a cluster": 2.2, "HSE06-D3(BJ)": 3.5, "rev-vdW-DF2": 5.8, "RPBE": 4.3, "ωB97M-V": 1.5}, "spread_in_decades": 4.3}]}]}, "states": {"about": "All of these are r²SCAN+rVV10's, unless a key names another method. An atom's number is its place in the cell, and a bonded neighbour is any atom within about 1.3 times the sum of the covalent radii, which at a saddle can be a mere contact. Energies count from the surface before the step, with any arriving gas far away. An imaginary wavenumber is from DFT's curvature along a direction that the optimiser's model gave, so its size is a lower limit. A slab's gap and edges are those of the whole thin slab at its k-points, surface states and underside included, so they aren't the material's own. Where a molecule has no bound empty level, its LUMO is a state of its box. The dipole is the whole cell's, and is positive where its positive end is on top.", "in_order": [{"state": "the surface before the step", "is": "a minimum", "lengths_Å": {"Si72–O60": 1.6}, "bonded_neighbours_Å": {"O60": "Si72 1.60, Si46 1.61", "Si72": "F92 1.56, F93 1.58, O60 1.60, O70 1.61"}, "bader_charges_e": {"O60": -1.67, "Si72": 3.38}, "gap_eV": {"r²SCAN+rVV10": 6.5, "HSE06-D3(BJ)": 7.66}, "band_edges_from_the_vacuum_eV": {"r²SCAN+rVV10": {"highest_filled": -8.84, "lowest_empty": -2.35}, "HSE06-D3(BJ)": {"highest_filled": -9.82, "lowest_empty": -2.16}}, "dipole_e_Å": -0.89, "angles_deg": {"Si72–O60–Si46": 143}}, {"state": "the arriving gas", "is": "a molecule of Cl₂", "lengths_Å": {"Cl96–Cl97": 1.99}, "bonded_neighbours_Å": {"Cl96": "Cl97 1.99", "Cl97": "Cl96 1.99"}, "bader_charges_e": {"Cl96": 0.0, "Cl97": 0.0}, "homo_lumo_gap_eV": {"r²SCAN+rVV10": 3.47, "HSE06-D3(BJ)": 4.75}}, {"state": "the adsorbed complex", "is": "a minimum off the path, the lowest that was found with the gas whole, which may lie at another site", "energy_eV": -0.37, "lengths_Å": {"Cl96–Cl97": 1.99, "Cl97–O38": 2.87, "Cl96–Si74": 3.57}, "bonded_neighbours_Å": {"O38": "Si34 1.63, Si45 1.64", "Si74": "F94 1.56, O77 1.61, O78 1.62, O63 1.63", "Cl96": "Cl97 1.99", "Cl97": "Cl96 1.99"}, "bader_charges_e": {"O38": -1.67, "Si74": 3.37, "Cl96": 0.0, "Cl97": 0.01, "sum over the atoms from the gas": 0.0}, "gap_eV": {"r²SCAN+rVV10": 3.49, "HSE06-D3(BJ)": 4.81}, "dipole_e_Å": -0.88}, {"state": "the path's start", "is": "a minimum", "energy_eV": -0.33, "lengths_Å": {"Si72–Cl96": 5.88, "O60–Cl97": 4.23, "Cl96–Cl97": 1.99, "Si72–O60": 1.6}}, {"state": "the saddle", "is": "a saddle", "energy_eV": 2.59, "lengths_Å": {"Si72–Cl96": 3.22, "O60–Cl97": 1.99, "Cl96–Cl97": 2.2, "Si72–O60": 2.65}, "angles_deg": {"Cl97–Cl96–Si72": 41, "O60–Si72–Cl96": 90, "Cl96–Cl97–O60": 176, "Si72–O60–Cl97": 52}, "imaginary_wavenumber_per_cm": 77, "bonded_neighbours_Å": {"O60": "Si46 1.61, Cl97 1.99", "Si72": "F93 1.55, F92 1.56, O70 1.58, Cl97 2.13", "Cl96": "Cl97 2.20", "Cl97": "O60 1.99, Si72 2.13, Cl96 2.20"}, "bader_charges_e": {"O60": -1.28, "Si72": 3.32, "Cl96": -0.23, "Cl97": -0.1, "sum over the atoms from the gas": -0.33}, "gap_eV": {"r²SCAN+rVV10": 3.52, "HSE06-D3(BJ)": 4.64}, "dipole_e_Å": -0.75}, {"state": "the path's end", "is": "a minimum", "energy_eV": 1.38, "lengths_Å": {"Si72–Cl96": 2.0, "O60–Cl97": 1.68, "Cl96–Cl97": 3.44, "Si72–O60": 4.08}, "bonded_neighbours_Å": {"O60": "Si46 1.65, Cl97 1.68", "Si72": "F93 1.56, F92 1.57, O70 1.61, Cl96 2.00", "Cl96": "Si72 2.00", "Cl97": "O60 1.68"}, "bader_charges_e": {"O60": -1.09, "Si72": 3.31, "Cl96": -0.76, "Cl97": 0.26, "sum over the atoms from the gas": -0.5}, "gap_eV": {"r²SCAN+rVV10": 3.97, "HSE06-D3(BJ)": 5.44}, "dipole_e_Å": -0.87}]}, "structures": {"about": "Positions in Å of the reacting groups and the atoms that hold them, with the vacuum along +z. The minima and saddles are r²SCAN+rVV10's. The slab is periodic in its plane, so two bonded atoms may be printed a cell apart.", "the path's start": "Si46 7.66 7.08 11.96; O60 7.99 5.93 13.04; O70 9.71 6.70 14.94; Si72 8.54 5.67 14.52; F92 9.18 4.23 14.58; F93 7.37 5.77 15.55; Cl96 2.92 4.36 15.61; Cl97 4.48 4.01 14.41", "the saddle": "Si46 7.67 7.05 11.98; O60 7.99 5.91 13.07; O70 9.72 6.63 15.02; Si72 8.25 6.70 15.59; F92 8.22 6.10 17.03; F93 7.73 8.17 15.58; Cl96 5.33 5.54 16.28; Cl97 6.69 5.68 14.56", "the path's end": "Si46 7.62 7.09 11.96; O60 7.88 5.83 12.98; O70 9.92 6.55 15.40; Si72 9.08 7.15 16.65; F92 10.08 7.85 17.64; F93 8.09 8.24 16.13; Cl96 8.09 5.73 17.67; Cl97 6.99 5.77 14.41"}, "notes_on_the_results": {"doubts": ["This is one patch of 1.5 nm² of one glass, whose sites differ from each other and from other patches'. It has strained small rings, and hollows about 5 Å deep. Its highest filled level lies at its back."]}, "run_times": ["search for the lowest product with the learned potential PET-MAD and D3(BJ), 2 runs (97 atoms): 284 to 396 s each on 16 vCPUs (AMD EPYC, Intel Xeon).", "search for the step's paths with the learned potential PET-MAD and D3(BJ) (97 atoms): 2,700 s on 16 vCPUs (AMD EPYC).", "starts for a second search with the learned potential PET-MAD and D3(BJ) (97 atoms): 317 s on 8 vCPUs (Intel Xeon).", "searches for saddles and their ends with a learned potential, and not DFT (97 atoms): 125 s on one shared H100.", "single points on a second search's paths with the learned potential PET-MAD and D3(BJ) (97 atoms): 63 s on 4 vCPUs (Intel Xeon).", "r²SCAN+rVV10 relaxation, with the learned potential PET-MAD choosing the steps, 8 runs (95 to 97 atoms): 35 to 92 s each on 16 vCPUs (AMD EPYC, Intel Xeon).", "r²SCAN+rVV10 single point, with a search for lower electronic states, 11 runs (95 to 97 atoms): 52 to 110 s each on 16 vCPUs (AMD EPYC, AMD EPYC 9755, Intel Xeon).", "r²SCAN+rVV10 relaxation of a molecule in the DFT code, with the learned potential PET-MAD choosing the steps (2 atoms): 18 s on 8 vCPUs (AMD EPYC).", "r²SCAN+rVV10 single point of a molecule in the DFT code, with a search for lower electronic states (2 atoms): 18 s on 8 vCPUs (AMD EPYC).", "r²SCAN+rVV10 search for saddles and their ends in the DFT code, with the learned potential PET-MAD choosing the steps (97 atoms): 699 s on 16 vCPUs (AMD EPYC).", "first guesses at the step's saddles with the learned potential PET-MAD and D3(BJ) (97 atoms): 425 s on 16 vCPUs (AMD EPYC).", "relaxations with a learned potential, and not DFT (97 atoms): 34 s on one shared H100.", "checks of the proposed structures with the learned potential PET-MAD and D3(BJ) (97 atoms): 15 s on 8 vCPUs (AMD EPYC).", "rev-vdW-DF2 single point, with a search for lower electronic states, 2 runs (95 to 97 atoms): 44 to 76 s each on 16 vCPUs (Intel Xeon).", "RPBE single point, with a search for lower electronic states, 2 runs (95 to 97 atoms): 19 to 44 s each on 16 vCPUs (AMD EPYC, AMD EPYC 9755).", "HSE06-D3(BJ) single point, with a search for lower electronic states, 2 runs (95 to 97 atoms): 13 s each on one H100.", "ωB97M-V single point, with a search for lower electronic states, 2 runs (95 to 97 atoms): 23 to 30 s each on one H100.", "rev-vdW-DF2 single point of a molecule in the DFT code, with a search for lower electronic states (2 atoms): 14 s on 8 vCPUs (AMD EPYC).", "RPBE single point of a molecule in the DFT code, with a search for lower electronic states (2 atoms): 6 s on 8 vCPUs (AMD EPYC).", "HSE06-D3(BJ) single point of a molecule in the DFT code, with a search for lower electronic states (2 atoms): 15 s on 8 vCPUs (AMD EPYC).", "ωB97M-V single point of a molecule in the DFT code, with a search for lower electronic states (2 atoms): 20 s on 8 vCPUs (AMD EPYC).", "rev-vdW-DF2 single points on 3 structures in the DFT code, with a search for lower electronic states (97 atoms): 224 s on 16 vCPUs (Intel Xeon).", "RPBE single points on 3 structures in the DFT code, with a search for lower electronic states (97 atoms): 164 s on 16 vCPUs (Intel Xeon).", "HSE06-D3(BJ) single points on 3 structures in the DFT code, with a search for lower electronic states (97 atoms): 48 s on one H100.", "ωB97M-V single points on 3 structures in the DFT code, with a search for lower electronic states (97 atoms): 82 s on one H100.", "r²SCAN+rVV10 force constants by finite differences in the DFT code, 4 runs (95 to 97 atoms): 569 to 763 s each on 16 vCPUs (AMD EPYC 9755, Intel Xeon).", "r²SCAN+rVV10 force constants by finite differences in the DFT code (2 atoms): 26 s on 8 vCPUs (AMD EPYC).", "single points of a molecule or a capped cluster in HSE06-D3(BJ), ωB97M-V, r²SCAN+rVV10, in a triple-zeta basis, in the DFT code, 7 runs (2 to 12 atoms): 4 to 15 s each on 8 vCPUs (AMD EPYC, AMD EPYC 9755, Intel Xeon).", "CCSD(T) of a molecule or a capped cluster in a triple-zeta basis, with MP2 in a quadruple-zeta one, in the DFT code, 6 runs (10 to 12 atoms): 41 to 52 s each on 16 vCPUs (AMD EPYC 9755, Intel Xeon).", "CCSD(T) of a molecule or a capped cluster in a triple-zeta basis, with MP2 in a quadruple-zeta one, in the DFT code (2 atoms): 7 s on 8 vCPUs (AMD EPYC)."]}